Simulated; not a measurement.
{"subject": "A step of wet etching: the Ti–N bond of TiF₃–NHTi(OH)₃, attacked in water by HF₂⁻, with 3 further water molecules", "context": "The cluster is a free molecule that stands for one site of the oxidised surface of a nitride of Ti, with no lattice to hold it. A metal starts with at most four neighbours here, fewer than it has in many solids, and so may react far more easily than its film. Its levels include its uptake of water, which is taken to be fast, so they aren't like for like with a nonmetal's. It can take up only the case's own few waters, which it shares with any second metal, so it may still have too few. The etchant is met in buffered and dilute HF. Clusters and etchants are crossed systematically, so this needn't be a workable etch, and one step's rate isn't a film's etch rate.", "cluster_smiles": "[OH][Ti]([OH])([OH])[NH:2][Ti:1]([F])([F])[F]", "etchant_smiles": "[F-:3].F", "numbered_atoms": "1 is the centre, 2 leaves it, and 3 or an atom like it attacks. Protons on N, O, S and halogens are free to move, so the names are of the starting forms.", "total_charge": -1, "method": {"search": "A learned potential (OrbMol-v2), with a correction for the solvent that we fitted to DFT, searched at random for the complexes, intermediates and saddles, with protons passing directly or by way of the other molecules. It kept only paths on which the named etchant breaks the named bond, though a water may bind the centre too, and which leave the cluster's other bonds whole. So an attack by another of the molecules, on another bond or on a capping group may be faster. It also left out structures with a further bridge to a metal, which can be much lower. Most of that search ran on a quicker network that we taught to copy the potential, which then refined the lowest. A second search tried more of the waters on each metal, and other ways of sharing them and their protons, at the minima and saddles of the likelier paths, and a third did so again at those that then seemed to decide the barrier. DFT converged those that seemed clearly lower, and ωB97M-V chose among them. B3LYP-D4 binds each of a metal's ligands about 10 kJ/mol more weakly than ωB97M-V. That, and its liking for H₃O⁺, were then allowed for in choosing those forms, the paths and the side wells. All structures are closed shells, so no path by way of radicals, or of the solid's own electrons and holes, was searched.", "structures_and_vibrations": "B3LYP-D4 in PySCF, in a C-PCM continuum of water with SMD's radii (but at least 2 Å for metals), then converged the lowest candidates, followed each saddle downhill to both its ends by relaxations in short steps, and gave the vibrations, by differences of its forces. Its basis is def2-SVP on H to F, and def2-TZVP on heavier atoms without the main groups' f functions, with diffuse functions on N, chalcogens and halogens. Every structure, vibration and energy here is from DFT or beyond. ", "energies": "Final energies are single points by PySCF, in the def2-TZVPD basis with density fitting, in SMD's continuum of water at 25 °C, with SMD18's radii for Br and I and at least 2 Å for each metal. Elements past Kr have def2's scalar-relativistic core potentials, and there is no other relativity, no spin–orbit coupling and no counterpoise correction. The second continuum is C-PCM, with 1.2 times the van der Waals radii (1.32 Å for H, and at least 2.4 Å for metals) and no surface tensions. The values in a vacuum are on the same structures. There most ions with two or more negative charges don't bind their last electrons, which only the basis holds in. CCSD(T) is a composite estimate of its basis limit in a vacuum, with ωB97M-V's solvation energy added: Hartree–Fock in quadruple zeta, MP2's correlation extrapolated from triple and quadruple zeta (both by PySCF), and Psi4's DLPNO-CCSD(T) less its local MP2 in triple zeta, with its normal cut-offs, but for a tight one on pairs and looser ones on triples. The bases are jun-cc-pV(n+d)Z for H, B to F and Al to Cl, cc-pwCVnZ for the d block, and aug-cc-pwCVnZ less its highest diffuse shell for the heavier p block, with core potentials from Cu on. The d block's outer cores and the heavier p block's d shells are correlated, and other cores are frozen. On 14 small reactions of ours, the local approximation was 0.014 eV (0.6% of their mean size) from canonical CCSD(T) on average, and at most 0.04 eV (3%), and bound every complex a little too weakly.", "charges_and_bond_orders": "Charges, Wiberg's bond orders (both in intrinsic atomic orbitals) and frontier levels are ωB97M-V's in SMD. Atoms are numbered by their lines in that point's own structure, and angles are in degrees.", "free_energies": "A free energy adds to each method's energy the zero-point and thermal terms of a rigid rotor and harmonic oscillator, with Grimme's free-rotor entropy for soft modes, at 1 mol/L. Each state is the lowest arrangement that was found for it, with no symmetry number or entropy of conformers, so values are for one bond. Changes of conformer and of hydrogen bonds, the moves of protons away from an intermediate's centre or within the reactants' and products' complexes, and a metal's uptake of water are all taken to be fast.", "barriers_and_rates": "The barrier is the largest rise in free energy along the path, from the separate reactants, their complex, or any intermediate that is reached before that rise's top. B3LYP-D4, with estimated thermal terms, judges which minima off the path are so reached. But where such a minimum seemed deep enough to raise the barrier, and its way in lay within about 30 kJ/mol of that top, ωB97M-V at 25 °C settles it for all methods. Every method's barrier is along the path that is lowest by ωB97M-V, which needn't be its own lowest. Rates are Eyring's, with no tunnelling or recrossing. The continuum is that of pure water at 25 °C at every temperature, which is a rough stand-in for a hot or concentrated bath, and its own entropy is counted in the energy. Bringing molecules together costs a gas's entropy here, so a barrier from the separate reactants probably grows too fast with temperature, by roughly 15 kJ/mol in 100 K, and these rates give no reliable activation energy."}, "known_errors": "These calculations missed their check against measurements, in every method. On 31 measured rates of molecules in water, ωB97M-V's barriers are 13 kJ/mol (17%) off on average, which is over a hundredfold in rate. It orders 49 of 53 clearly different pairs of molecules' rates rightly, but its differences are about as far off as the measured ones are large. Against 19 etch rates of Si, Ge and their compounds, each taken as one site's barrier, it's 27 kJ/mol (30%) off, and orders only 16 of 21 clear pairs rightly, so it doesn't predict selectivities. Its 22 activation energies are 30 kJ/mol (51%) too low on average. No molecule tested an oxidation, fluoride's attack on Si, or any bond of Si or Ge but Si–O, and nothing tested HfO₂, ZrO₂, a low-k film or any III–V compound but AlN. For metals, ωB97M-V's barriers are 15 kJ/mol (29%) too low on average for eight exchanges on dissolved Al and Ga. Against nine etch rates of metals' oxides they are 44 (54%) too low, and order only 8 of 14 clear pairs rightly. In our own tests, three new searches in place of the one, with an earlier and less thorough way of following them up, moved 102 barriers by 4 kJ/mol (6%) on average, 13 of them by over 10, and by at most 26. Converging and vibrating the structures again in a triple-zeta basis on every atom moved 21 smaller cases' barriers by 1.2 kJ/mol (1.4%) on average, and by at most 4. The forces leave out the grid's response. Adding it, on a finer grid, moved 34 structures' free energies by 0.3 kJ/mol on average (0.4% of a typical barrier), and by at most 3.", "separate_reactants": {"about": "The zero of every level is the cluster alone at 1 mol/L, and the etchant together with its waters at 1 mol/L, each in the continuum. Its metal has taken up no more water there, so the other levels include any that it then binds. The etchant's waters are arranged as in a further search, for forms with fewer hydrogen bonds, whose softer vibrations lower the free energy. ", "cluster": {"centre": "Ti6", "centre's_charge": 1.63, "centre's_neighbours": [{"atoms": "Ti6–N5", "group": "NH(Ti), which leaves", "length_ang": 1.831, "bond_order": 1.19, "charge": -0.93, "hydrogen_bonds_accepted": 0}, {"atoms": "Ti6–F7", "group": "F", "length_ang": 1.799, "bond_order": 0.78, "charge": -0.51, "hydrogen_bonds_accepted": 0, "angle_from_the_leaving_atom": 109}, {"atoms": "Ti6–F8", "group": "F", "length_ang": 1.783, "bond_order": 0.84, "charge": -0.48, "hydrogen_bonds_accepted": 0, "angle_from_the_leaving_atom": 107}, {"atoms": "Ti6–F9", "group": "F", "length_ang": 1.797, "bond_order": 0.79, "charge": -0.51, "hydrogen_bonds_accepted": 0, "angle_from_the_leaving_atom": 110}], "highest_filled_eV": -10.385, "lowest_empty_eV": 0.105}, "etchant_with_its_waters": {"molecules": "HF₂⁻ + 3 H₂O", "highest_filled_eV": -11.33, "imaginary_modes_counted_as_real_per_cm": ["52i"]}}, "mechanism": "binding first: the metal takes a new group, beside its waters or in place of one, and the bond breaks afterwards", "lowest_path_found": [{"point": "the reactants' complex", "molecules": "Ti₂H₁₀NO₆F₃ + HF + F⁻", "free_energy_at_25_C_kJ_per_mol": {"ωB97M-V": -73.0, "PBE0-D3(BJ)": -58.2, "r²SCAN-D4": -76.0, "LC-ωPBE-D3(BJ)": -73.3, "ωB97M-V in C-PCM": -88.0}, "energy_without_thermal_terms_by_ωB97M-V_kJ_per_mol": -169.7, "centre": "Ti6", "centre's_charge": 1.54, "centre's_neighbours": [{"atoms": "Ti6–N5", "group": "NH₂(Ti), which leaves", "length_ang": 2.15, "bond_order": 0.48, "charge": -0.94, "hydrogen_bonds_accepted": 0}, {"atoms": "Ti6–O4", "group": "OH₂", "length_ang": 2.332, "bond_order": 0.2, "charge": -0.73, "hydrogen_bonds_accepted": 0, "angle_from_the_leaving_atom": 80}, {"atoms": "Ti6–F7", "group": "F", "length_ang": 1.86, "bond_order": 0.67, "charge": -0.57, "hydrogen_bonds_accepted": 0, "angle_from_the_leaving_atom": 159}, {"atoms": "Ti6–F8", "group": "F", "length_ang": 1.851, "bond_order": 0.69, "charge": -0.56, "hydrogen_bonds_accepted": 0, "angle_from_the_leaving_atom": 87}, {"atoms": "Ti6–F9", "group": "F", "length_ang": 1.917, "bond_order": 0.54, "charge": -0.58, "hydrogen_bonds_accepted": 1, "angle_from_the_leaving_atom": 83}, {"atoms": "Ti6–O12", "group": "OH", "length_ang": 1.763, "bond_order": 1.22, "charge": -0.71, "hydrogen_bonds_accepted": 0, "angle_from_the_leaving_atom": 96}]}, {"point": "saddle 1", "what": "Between the two ends of its descents, Ti6–F10 forms and H21 moves from F10 to F11.", "unstable_mode_per_cm": "159i", "that_mode_mostly_changes": ["Ti6–F10", "F11–H21"], "free_energy_at_25_C_kJ_per_mol": {"ωB97M-V": -44.4, "PBE0-D3(BJ)": -20.6, "r²SCAN-D4": -48.7, "LC-ωPBE-D3(BJ)": -34.2, "ωB97M-V in C-PCM": -49.1}, "energy_without_thermal_terms_by_ωB97M-V_kJ_per_mol": -153.8, "centre": "Ti6", "centre's_charge": 1.61, "centre's_neighbours": [{"atoms": "Ti6–N5", "group": "NH₂(Ti), which leaves", "length_ang": 2.179, "bond_order": 0.45, "charge": -0.94, "hydrogen_bonds_accepted": 0}, {"atoms": "Ti6–F7", "group": "F", "length_ang": 1.883, "bond_order": 0.6, "charge": -0.57, "hydrogen_bonds_accepted": 1, "angle_from_the_leaving_atom": 80}, {"atoms": "Ti6–F8", "group": "F", "length_ang": 1.828, "bond_order": 0.76, "charge": -0.53, "hydrogen_bonds_accepted": 0, "angle_from_the_leaving_atom": 85}, {"atoms": "Ti6–F9", "group": "F", "length_ang": 1.863, "bond_order": 0.68, "charge": -0.56, "hydrogen_bonds_accepted": 0, "angle_from_the_leaving_atom": 169}, {"atoms": "Ti6–F10", "group": "FH", "length_ang": 2.309, "bond_order": 0.2, "charge": -0.58, "hydrogen_bonds_accepted": 0, "angle_from_the_leaving_atom": 110}, {"atoms": "Ti6–O12", "group": "OH", "length_ang": 1.816, "bond_order": 1.02, "charge": -0.78, "hydrogen_bonds_accepted": 0, "angle_from_the_leaving_atom": 86}], "other_changing_bonds": [{"atoms": "F10–H21", "length_ang": 1.122, "bond_order": 0.42}, {"atoms": "F11–H21", "length_ang": 1.159, "bond_order": 0.39}]}, {"point": "intermediate 1", "what": "an intermediate with the bond whole, and a new group other than water on the metal", "molecules": "Ti₂H₉NO₅F₄ + F⁻ + H₂O", "free_energy_at_25_C_kJ_per_mol": {"ωB97M-V": -103.5, "PBE0-D3(BJ)": -88.4, "r²SCAN-D4": -108.6, "LC-ωPBE-D3(BJ)": -103.1, "ωB97M-V in C-PCM": -116.4}, "energy_without_thermal_terms_by_ωB97M-V_kJ_per_mol": -214.5, "centre": "Ti6", "centre's_charge": 1.63, "centre's_neighbours": [{"atoms": "Ti6–N5", "group": "NH₂(Ti), which leaves", "length_ang": 2.143, "bond_order": 0.48, "charge": -0.96, "hydrogen_bonds_accepted": 0}, {"atoms": "Ti6–F7", "group": "F", "length_ang": 1.856, "bond_order": 0.7, "charge": -0.55, "hydrogen_bonds_accepted": 0, "angle_from_the_leaving_atom": 177}, {"atoms": "Ti6–F8", "group": "F", "length_ang": 1.831, "bond_order": 0.75, "charge": -0.53, "hydrogen_bonds_accepted": 0, "angle_from_the_leaving_atom": 88}, {"atoms": "Ti6–F9", "group": "F", "length_ang": 1.831, "bond_order": 0.74, "charge": -0.53, "hydrogen_bonds_accepted": 0, "angle_from_the_leaving_atom": 88}, {"atoms": "Ti6–F10", "group": "F", "length_ang": 1.892, "bond_order": 0.59, "charge": -0.56, "hydrogen_bonds_accepted": 1, "angle_from_the_leaving_atom": 85}, {"atoms": "Ti6–O12", "group": "OH₂", "length_ang": 2.055, "bond_order": 0.43, "charge": -0.73, "hydrogen_bonds_accepted": 0, "angle_from_the_leaving_atom": 89}]}, {"point": "saddle 2", "what": "Between the two ends of its descents, Ti6–N5 breaks.", "unstable_mode_per_cm": "62i", "that_mode_mostly_changes": ["N5–Ti6"], "free_energy_at_25_C_kJ_per_mol": {"ωB97M-V": -54.3, "PBE0-D3(BJ)": -42.5, "r²SCAN-D4": -69.3, "LC-ωPBE-D3(BJ)": -45.6, "ωB97M-V in C-PCM": -67.1}, "energy_without_thermal_terms_by_ωB97M-V_kJ_per_mol": -160.9, "centre": "Ti6", "centre's_charge": 1.6, "centre's_neighbours": [{"atoms": "Ti6–N5", "group": "NH₂(Ti), which leaves", "length_ang": 3.128, "bond_order": 0.06, "charge": -0.88, "hydrogen_bonds_accepted": 0}, {"atoms": "Ti6–F7", "group": "F", "length_ang": 1.809, "bond_order": 0.79, "charge": -0.51, "hydrogen_bonds_accepted": 0, "angle_from_the_leaving_atom": 171}, {"atoms": "Ti6–F8", "group": "F", "length_ang": 1.892, "bond_order": 0.57, "charge": -0.58, "hydrogen_bonds_accepted": 1, "angle_from_the_leaving_atom": 69}, {"atoms": "Ti6–F9", "group": "F", "length_ang": 1.932, "bond_order": 0.51, "charge": -0.59, "hydrogen_bonds_accepted": 1, "angle_from_the_leaving_atom": 96}, {"atoms": "Ti6–F10", "group": "F", "length_ang": 1.857, "bond_order": 0.67, "charge": -0.57, "hydrogen_bonds_accepted": 0, "angle_from_the_leaving_atom": 78}, {"atoms": "Ti6–O12", "group": "OH", "length_ang": 1.773, "bond_order": 1.15, "charge": -0.75, "hydrogen_bonds_accepted": 0, "angle_from_the_leaving_atom": 76}]}, {"point": "the products' complex", "molecules": "TiH₉NO₅ + TiH₂OF₅⁻", "free_energy_at_25_C_kJ_per_mol": {"ωB97M-V": -195.6, "PBE0-D3(BJ)": -166.7, "r²SCAN-D4": -199.4, "LC-ωPBE-D3(BJ)": -186.8, "ωB97M-V in C-PCM": -211.8}, "energy_without_thermal_terms_by_ωB97M-V_kJ_per_mol": -302.3, "centre": "Ti6", "centre's_charge": 1.66, "centre's_neighbours": [{"atoms": "Ti6–N5", "group": "NH₃(Ti), which leaves", "length_ang": 6.229, "bond_order": 0, "charge": -0.79, "hydrogen_bonds_accepted": 0}, {"atoms": "Ti6–F7", "group": "F", "length_ang": 1.895, "bond_order": 0.58, "charge": -0.57, "hydrogen_bonds_accepted": 1}, {"atoms": "Ti6–F8", "group": "F", "length_ang": 1.888, "bond_order": 0.59, "charge": -0.56, "hydrogen_bonds_accepted": 1}, {"atoms": "Ti6–F9", "group": "F", "length_ang": 1.84, "bond_order": 0.72, "charge": -0.55, "hydrogen_bonds_accepted": 0}, {"atoms": "Ti6–F10", "group": "F", "length_ang": 1.823, "bond_order": 0.76, "charge": -0.52, "hydrogen_bonds_accepted": 0}, {"atoms": "Ti6–F11", "group": "F", "length_ang": 1.846, "bond_order": 0.71, "charge": -0.55, "hydrogen_bonds_accepted": 0}, {"atoms": "Ti6–O13", "group": "OH₂", "length_ang": 2.122, "bond_order": 0.35, "charge": -0.74, "hydrogen_bonds_accepted": 0}]}], "barrier": {"at_25_C_kJ_per_mol": {"ωB97M-V": 49.2, "PBE0-D3(BJ)": 45.8, "r²SCAN-D4": 39.4, "LC-ωPBE-D3(BJ)": 57.4, "ωB97M-V in C-PCM": 49.2}, "range_over_the_methods_kJ_per_mol": 18.0, "that_range_as_percent_of_ωB97M-V's_barrier": 37, "by_ωB97M-V_it_runs": "from intermediate 1 to saddle 2", "its_parts_by_ωB97M-V_kJ_per_mol": {"energy_in_a_vacuum": 31.1, "the_continuum": 22.5, "zero_point_energy": -5.3, "thermal_enthalpy": -1.2, "minus_T_times_entropy": 2.2}, "the_same_rise_by_the_structures'_B3LYP-D4_kJ_per_mol": 37.0}, "rates": [{"celsius": 25, "barrier_by_ωB97M-V_kJ_per_mol": 49.2, "log10_of_the_rate_per_second_with_1_mol_per_L_of_etchant": {"ωB97M-V": 4.2, "PBE0-D3(BJ)": 4.8, "r²SCAN-D4": 5.9, "LC-ωPBE-D3(BJ)": 2.7, "ωB97M-V in C-PCM": 4.2}}, {"celsius": 80, "barrier_by_ωB97M-V_kJ_per_mol": 49.6, "log10_of_the_rate_per_second_with_1_mol_per_L_of_etchant": {"ωB97M-V": 5.5, "PBE0-D3(BJ)": 6.0, "r²SCAN-D4": 7.0, "LC-ωPBE-D3(BJ)": 4.3, "ωB97M-V in C-PCM": 5.5}}], "another_path": {"mechanism": "binding first: the metal takes a new group, beside its waters or in place of one, and the bond breaks afterwards", "points": ["the reactants' complex", "saddle 1", "intermediate 1", {"point": "saddle 3", "what": "Between the two ends of its descents, Ti6–F10 forms.", "unstable_mode_per_cm": "107i", "that_mode_mostly_changes": ["Ti6–F10"], "free_energy_at_25_C_kJ_per_mol": {"ωB97M-V": -56.7, "PBE0-D3(BJ)": -32.7, "r²SCAN-D4": -61.4, "LC-ωPBE-D3(BJ)": -50.6, "ωB97M-V in C-PCM": -64.8}, "energy_without_thermal_terms_by_ωB97M-V_kJ_per_mol": -175.1, "centre": "Ti6", "centre's_charge": 1.67, "centre's_neighbours": [{"atoms": "Ti6–N5", "group": "NH₂(Ti), which leaves", "length_ang": 2.094, "bond_order": 0.55, "charge": -0.94, "hydrogen_bonds_accepted": 0}, {"atoms": "Ti6–F7", "group": "F", "length_ang": 1.835, "bond_order": 0.71, "charge": -0.54, "hydrogen_bonds_accepted": 0, "angle_from_the_leaving_atom": 85}, {"atoms": "Ti6–F8", "group": "F", "length_ang": 1.834, "bond_order": 0.71, "charge": -0.53, "hydrogen_bonds_accepted": 0, "angle_from_the_leaving_atom": 85}, {"atoms": "Ti6–F9", "group": "F", "length_ang": 1.835, "bond_order": 0.74, "charge": -0.53, "hydrogen_bonds_accepted": 0, "angle_from_the_leaving_atom": 161}, {"atoms": "Ti6–F10", "group": "F", "length_ang": 2.944, "bond_order": 0.07, "charge": -0.69, "hydrogen_bonds_accepted": 3, "angle_from_the_leaving_atom": 88}, {"atoms": "Ti6–F11", "group": "F", "length_ang": 1.777, "bond_order": 0.88, "charge": -0.46, "hydrogen_bonds_accepted": 0, "angle_from_the_leaving_atom": 98}]}, {"point": "intermediate 2", "what": "an intermediate with the bond whole, and a new group other than water on the metal", "molecules": "Ti₂H₉NO₅F₅⁻ + H₂O", "free_energy_at_25_C_kJ_per_mol": {"ωB97M-V": -136.4, "PBE0-D3(BJ)": -108.7, "r²SCAN-D4": -139.3, "LC-ωPBE-D3(BJ)": -120.8, "ωB97M-V in C-PCM": -152.9}, "energy_without_thermal_terms_by_ωB97M-V_kJ_per_mol": -248.6, "centre": "Ti6", "centre's_charge": 1.65, "centre's_neighbours": [{"atoms": "Ti6–N5", "group": "NH₂(Ti), which leaves", "length_ang": 2.138, "bond_order": 0.49, "charge": -0.95, "hydrogen_bonds_accepted": 0}, {"atoms": "Ti6–F7", "group": "F", "length_ang": 1.852, "bond_order": 0.7, "charge": -0.56, "hydrogen_bonds_accepted": 0, "angle_from_the_leaving_atom": 88}, {"atoms": "Ti6–F8", "group": "F", "length_ang": 1.875, "bond_order": 0.64, "charge": -0.56, "hydrogen_bonds_accepted": 1, "angle_from_the_leaving_atom": 84}, {"atoms": "Ti6–F9", "group": "F", "length_ang": 1.885, "bond_order": 0.61, "charge": -0.56, "hydrogen_bonds_accepted": 1, "angle_from_the_leaving_atom": 85}, {"atoms": "Ti6–F10", "group": "F", "length_ang": 1.865, "bond_order": 0.68, "charge": -0.56, "hydrogen_bonds_accepted": 0, "angle_from_the_leaving_atom": 177}, {"atoms": "Ti6–F11", "group": "F", "length_ang": 1.908, "bond_order": 0.56, "charge": -0.57, "hydrogen_bonds_accepted": 1, "angle_from_the_leaving_atom": 93}]}, {"point": "held point 1", "what": "No lower saddle was found for this part, in which Ti6–N5 breaks. In its place this is the structure relaxed with N5–Ti6 held apart, from which DFT falls to the bonded side when it's let go.", "force_left_on_that_bond_eV_per_ang": 0.05, "free_energy_at_25_C_kJ_per_mol": {"ωB97M-V": -83.8, "PBE0-D3(BJ)": -67.2, "r²SCAN-D4": -90.4, "LC-ωPBE-D3(BJ)": -74.2, "ωB97M-V in C-PCM": -94.9}, "energy_without_thermal_terms_by_ωB97M-V_kJ_per_mol": -174.4, "centre": "Ti6", "centre's_charge": 1.71, "centre's_neighbours": [{"atoms": "Ti6–N5", "group": "NH₂(Ti), which leaves", "length_ang": 3.688, "bond_order": 0, "charge": -0.92, "hydrogen_bonds_accepted": 0}, {"atoms": "Ti6–F7", "group": "F", "length_ang": 1.835, "bond_order": 0.72, "charge": -0.54, "hydrogen_bonds_accepted": 0, "angle_from_the_leaving_atom": 80}, {"atoms": "Ti6–F8", "group": "F", "length_ang": 1.832, "bond_order": 0.7, "charge": -0.52, "hydrogen_bonds_accepted": 1, "angle_from_the_leaving_atom": 67}, {"atoms": "Ti6–F9", "group": "F", "length_ang": 1.822, "bond_order": 0.73, "charge": -0.51, "hydrogen_bonds_accepted": 1, "angle_from_the_leaving_atom": 67}, {"atoms": "Ti6–F10", "group": "F", "length_ang": 1.782, "bond_order": 0.85, "charge": -0.47, "hydrogen_bonds_accepted": 0, "angle_from_the_leaving_atom": 176}, {"atoms": "Ti6–F11", "group": "F", "length_ang": 1.868, "bond_order": 0.63, "charge": -0.56, "hydrogen_bonds_accepted": 1, "angle_from_the_leaving_atom": 90}]}, "the products' complex"], "barrier_at_25_C_kJ_per_mol": {"ωB97M-V": 52.6, "PBE0-D3(BJ)": 55.7, "r²SCAN-D4": 48.9, "LC-ωPBE-D3(BJ)": 52.5, "ωB97M-V in C-PCM": 57.9}}, "net_reaction": {"about": "That bond's reaction with the neutral reagent, between separate molecules in the continuum with no explicit water, each at 1 mol/L but for water, which is pure. The form of [NH2][Ti]([OH])([OH])[OH] that is used has NH₃(Ti) and O(Ti) in place of the named form's NH₂(Ti) and OH(Ti), since none was found that is clearly lower by ωB97M-V. Against eight measured equilibria, ωB97M-V's net reactions are 28 kJ/mol (109%) too favourable for the four in which HF replaces a borate's OH, and 6 (47%) off on average for the rest. Against the NBS tables (Wagman et al., J. Phys. Chem. Ref. Data 11, Suppl. 2, 1982), ωB97M-V in SMD hydrates a lone HF 14 kJ/mol (43%) too weakly, and a water 4 kJ/mol (16%) too strongly, which by itself makes the side with HF too high.", "smiles": "F + [OH][Ti]([OH])([OH])[NH][Ti]([F])([F])[F] >> [F][Ti]([F])([F])[F] + [NH2][Ti]([OH])([OH])[OH]", "free_energy_at_25_C_kJ_per_mol": {"ωB97M-V": -110.4, "PBE0-D3(BJ)": -105.6, "r²SCAN-D4": -114.2, "LC-ωPBE-D3(BJ)": -122.1, "CCSD(T)": -123.9, "ωB97M-V in C-PCM": -97.8}, "energy_without_thermal_terms_by_ωB97M-V_kJ_per_mol": -115.9}, "starts_in_the_search": 9987, "series": ["MF₃–NHM(OH)₃, in which what changes is the element M", "TiF₃–NHTi(OH)₃ with each etchant"], "structures_ang": {"the separate cluster": ["O 1.123 1.257 -0.758", "Ti 0.406 -0.355 -1.121", "O -0.758 -0.428 -2.504", "O 1.654 -1.646 -1.383", "N -0.569 -0.708 0.527", "Ti -0.622 0.448 1.946", "F 1.032 0.622 2.633", "F -1.730 -0.245 3.158", "F -1.200 2.061 1.407", "H 0.754 2.136 -0.943", "H -1.556 0.119 -2.603", "H 2.529 -1.652 -0.960", "H -1.063 -1.608 0.599"], "the reactants' complex": ["O 1.925 -0.396 -1.250", "Ti 0.527 0.912 -1.230", "O 1.287 2.281 -1.727", "O -0.566 0.491 3.539", "N 0.455 0.880 0.864", "Ti -0.598 -0.835 1.621", "F -1.595 -1.896 2.778", "F 1.034 -1.451 2.240", "F -2.148 0.229 1.241", "F 4.278 -0.160 -1.712", "F -1.813 -1.784 -2.066", "O -0.630 -1.713 0.093", "O -1.493 1.567 -0.884", "O -0.444 0.065 -2.863", "H 1.685 -1.288 -0.948", "H 3.287 -0.266 -1.513", "H -0.805 -0.019 4.329", "H 0.047 1.743 1.235", "H -1.167 -1.771 -0.788", "H 1.415 0.852 1.220", "H 0.281 0.912 3.756", "H -1.926 1.110 -0.116", "H -2.106 1.510 -1.635", "H 0.125 -0.229 -3.592", "H -1.054 -0.745 -2.592"], "saddle 1": ["O 1.092 2.457 -1.138", "Ti -0.309 1.205 -1.130", "O 0.296 0.315 -3.038", "O 1.690 -0.205 -0.490", "N -0.702 1.239 0.936", "Ti -0.497 -0.318 2.446", "F -2.105 -0.865 1.632", "F -0.965 1.003 3.620", "F -0.620 -1.494 3.887", "F 0.063 -2.327 1.456", "F 0.588 -2.628 -0.743", "O 1.292 -0.074 2.254", "O -1.324 -0.759 -1.025", "O -1.604 2.038 -1.731", "H 0.906 3.356 -1.447", "H -0.430 0.023 -3.614", "H 1.503 -1.148 -0.695", "H -0.136 2.016 1.290", "H 1.667 -0.093 1.342", "H -1.671 1.554 1.033", "H 0.330 -2.503 0.380", "H -1.775 -0.874 -0.161", "H -0.696 -1.516 -1.085", "H 0.917 -0.431 -2.995", "H 2.491 0.030 -0.983"], "intermediate 1": ["O -3.145 1.006 0.003", "Ti -1.521 0.756 0.113", "O -0.553 2.386 0.207", "O -1.291 0.447 2.130", "N -1.105 -1.307 -0.138", "Ti 0.885 -2.073 -0.347", "F 2.617 -2.684 -0.618", "F 0.164 -3.576 -1.105", "F 0.760 -2.668 1.380", "F 0.915 -1.100 -1.969", "F 1.021 0.326 2.819", "O 1.614 -0.347 0.497", "O 1.912 1.991 -0.740", "O -1.017 0.675 -1.976", "H -1.810 -0.249 2.561", "H -1.008 3.240 0.243", "H 1.002 2.279 -0.458", "H 1.415 -0.083 1.464", "H -1.520 -1.803 0.656", "H 1.871 1.927 -1.706", "H 1.771 0.489 -0.029", "H -0.296 0.385 2.484", "H -0.801 1.535 -2.370", "H -0.244 0.082 -2.145", "H -1.634 -1.632 -0.955"], "saddle 2": ["O -3.012 0.934 -1.542", "Ti -1.563 0.113 -0.796", "O -0.767 2.040 -0.343", "O -1.271 -0.123 1.219", "N -0.007 -0.104 -1.856", "Ti 1.731 -1.970 -0.045", "F 2.860 -3.123 0.774", "F 0.363 -2.951 -0.908", "F 0.486 -2.016 1.432", "F 2.636 -2.035 -1.666", "F 1.479 2.024 0.748", "O 2.272 -0.338 0.388", "O -2.006 -1.642 -0.946", "O -0.161 1.711 2.743", "H -3.012 1.732 -2.093", "H -0.825 2.708 -1.043", "H -0.911 0.612 1.809", "H 1.935 0.609 0.519", "H 0.145 -0.891 -2.486", "H -0.685 -0.909 1.394", "H 0.579 1.886 2.103", "H -1.292 -2.314 -0.875", "H 0.251 1.286 3.511", "H 0.171 2.086 0.053", "H 0.606 0.675 -2.094"], "the products' complex": ["O 0.242 -2.357 2.227", "Ti 0.900 -0.709 1.568", "O 0.689 1.376 0.774", "O 2.402 -0.544 2.255", "N -0.206 0.356 3.197", "Ti -0.668 1.071 -2.974", "F -1.756 1.074 -1.422", "F 0.766 1.626 -1.876", "F -1.975 0.163 -3.896", "F -1.224 2.750 -3.415", "F 0.492 0.968 -4.405", "O 1.308 -1.209 -0.279", "O -0.033 -0.868 -2.389", "O -1.417 -0.630 0.642", "H 0.508 -1.004 -1.512", "H 0.762 1.472 -0.205", "H -1.656 -1.504 0.302", "H -1.202 0.416 2.975", "H 0.123 1.311 3.358", "H 2.247 -1.221 -0.517", "H 0.766 -2.833 2.887", "H -0.701 -1.569 -2.426", "H -0.128 -0.140 4.089", "H 1.304 2.021 1.157", "H -1.543 -0.018 -0.116"], "saddle 3": ["O -0.829 -1.388 -2.482", "Ti 0.465 -0.943 -1.191", "O -1.202 0.933 -0.944", "O 1.629 -2.091 -1.425", "N -0.624 -1.739 0.490", "Ti -1.300 -0.805 2.238", "F 0.445 -0.928 2.789", "F -2.676 -0.192 1.192", "F -1.639 0.495 3.488", "F -0.120 1.707 1.256", "F -2.029 -2.231 3.009", "O 1.301 0.718 -2.255", "O 1.128 2.981 -0.820", "O 1.596 0.075 0.426", "H -2.045 0.512 -0.713", "H -0.904 1.342 -0.089", "H 0.996 0.777 0.835", "H -1.457 -2.163 0.067", "H -0.051 -2.524 0.818", "H 2.226 0.593 -2.521", "H 1.787 -0.531 1.159", "H 2.000 3.317 -0.562", "H -0.679 -2.175 -3.028", "H 1.269 1.589 -1.756", "H 0.712 2.670 0.018"], "intermediate 2": ["O 0.597 -1.125 -1.933", "Ti 1.067 0.850 -0.978", "O -1.148 0.944 -0.953", "O 1.212 2.304 0.117", "N 0.751 -0.362 0.779", "Ti -0.446 0.026 2.507", "F 0.650 -1.135 3.445", "F 0.720 1.473 2.756", "F -1.531 -1.382 1.878", "F -1.438 0.319 4.059", "F -1.602 1.227 1.579", "O 0.816 1.630 -2.661", "O 2.847 0.409 -1.173", "O -1.819 -1.732 -0.828", "H -0.085 1.791 -2.980", "H -1.419 1.174 -0.030", "H 1.113 2.197 1.085", "H 0.549 -1.325 0.500", "H 1.705 -0.404 1.151", "H -1.813 -1.742 0.154", "H -2.557 -2.294 -1.109", "H 3.121 -0.336 -1.730", "H 0.536 -1.050 -2.898", "H -0.258 -1.526 -1.639", "H -1.570 0.068 -1.099"], "held point 1": ["O -2.178 -0.120 -1.769", "Ti -1.391 0.370 -0.134", "O -2.513 1.795 0.306", "O -1.674 -1.231 0.729", "N 0.307 0.704 -0.936", "Ti 2.118 -2.165 0.509", "F 3.541 -1.146 -0.041", "F 1.741 -0.875 1.753", "F 1.666 -2.415 -1.238", "F 3.106 -3.502 1.153", "F 0.487 -2.953 0.966", "O -0.298 0.994 1.687", "O -0.811 -2.384 -2.679", "O 0.388 3.601 1.480", "H 0.002 1.940 1.657", "H 0.265 3.867 0.555", "H -0.962 -1.891 0.846", "H 0.515 0.524 -1.918", "H 1.118 1.095 -0.462", "H 0.494 0.442 1.838", "H -0.208 4.179 1.982", "H -1.299 -1.586 -2.373", "H -2.269 0.538 -2.476", "H -2.161 2.594 0.729", "H 0.016 -2.375 -2.166"]}, "run_times": ["search by a learned potential (OrbMol-v2) plus a model of solvation (25 atoms): 528 s on 32 vCPUs (AMD EPYC).", "convergence of saddles, with the descents to their ends, by B3LYP-D4 in C-PCM water, in PySCF, 8 runs (25 atoms): 588 to 2,598 s each on 16 vCPUs (AMD EPYC, Intel Xeon).", "relaxation of the lowest candidates by B3LYP-D4 in C-PCM water, in PySCF, 8 runs (25 atoms): 249 to 841 s each on 16 vCPUs (AMD EPYC, Intel Xeon).", "search by a learned potential (OrbMol-v2) plus a model of solvation, 8 runs (10 to 25 atoms): 38 to 1,259 s each on 16 vCPUs (AMD EPYC, Intel Xeon).", "vibrations by B3LYP-D4 in C-PCM water, in PySCF, 10 runs (25 atoms): 524 to 1,224 s each on 32 vCPUs (AMD EPYC, Intel Xeon).", "def2-TZVPD single points in PySCF, in four functionals in SMD water, and in ωB97M-V also in C-PCM and a vacuum, 16 runs (25 atoms): 774 to 1,280 s each on 8 vCPUs (AMD EPYC, Intel Xeon).", "relaxed scan of a bond by B3LYP-D4 in C-PCM water, in PySCF (25 atoms): 1,202 s on 16 vCPUs (AMD EPYC).", "relaxation of the lowest candidates by B3LYP-D4 in C-PCM water, in PySCF (13 atoms): 367 s on 8 vCPUs (AMD EPYC).", "vibrations by B3LYP-D4 in C-PCM water, in PySCF (13 atoms): 212 s on 16 vCPUs (AMD EPYC).", "relaxation of the lowest candidates by B3LYP-D4 in C-PCM water, in PySCF, 7 runs (2 to 12 atoms): 12 to 130 s each on 4 vCPUs (AMD EPYC, Intel Xeon).", "vibrations by B3LYP-D4 in C-PCM water, in PySCF, 6 runs (2 to 12 atoms): 7 to 189 s each on 4 vCPUs (AMD EPYC, Intel Xeon).", "def2-TZVPD single points in PySCF, in four functionals in SMD water, and in ωB97M-V also in C-PCM and a vacuum, 6 runs (2 to 13 atoms): 11 to 546 s each on 4 vCPUs (AMD EPYC, Intel Xeon).", "search by a learned potential (OrbMol-v2) plus a model of solvation, 3 runs (2 to 10 atoms): 11 to 238 s each on 4 vCPUs (AMD EPYC)."]}